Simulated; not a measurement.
{"formula": "AgAlGeTe4", "space_group": "I-4", "property": "phonon spectrum", "method": {"name": "harmonic phonons by finite displacements in r²SCAN+rVV10", "program": "The DFT code for the forces and phonopy 4.13 for the interpolation, with our own scripts for the force constants and sums", "known_error": "In our tests of r²SCAN on insulators without moments, the highest optical frequency at Γ, without any longitudinal shift, was typically 1.3% from the measured one (91 crystals) and the entropy at 298 K 1.2% (62), with nine in ten within about 6 and 4%, but one soft polar mode was 30% too low."}, "notes": ["The force constants are from frozen waves at 4 distinct wavevectors, on a superlattice that is at least 12 Å across.", "The LO–TO splitting is from Born charges and ε∞ found by perturbation theory with r²SCAN.", "The optical frequencies at Γ are without the shift of the longitudinal modes.", "The sums over the modes are given whether or not the crystal survives to each temperature, and leave out anharmonicity and thermal expansion.", "An instability between the calculated wavevectors could be missed, as could a weak one to a uniform strain.", "The Debye temperature is that of a Debye spectrum with the same mean frequency, and can lie far from the usual one, which rests on the sound waves.", "The dispersion's lines are in the reciprocal axes of the conventional cell, and run from Γ up to the wave that doubles the primitive cell. A point with * is interpolated, which is least sure for the lowest branches, and can make a real mode imaginary. At ζ = 0 the longitudinal modes have their shift for that direction.", "Wavevectors q are in the reciprocal axes of the conventional cell.", "The values leave out spin–orbit coupling.", "The remaining notes are on the crystal's structure and ground state.", "r²SCAN+rVV10 puts Cu's and Ag's filled d levels too high, so such a compound's gap is typically 0.6 to 1.1 eV too narrow, and can close.", "With spin–orbit coupling a gap in r²SCAN+rVV10 is usually too narrow, so it needn't be nearer the real one than the gap without."], "values": {"has_imaginary_modes": false, "highest_frequency_cm-1": 327, "optical_frequencies_at_gamma_cm-1": [45, 45, 63, 79, 79, 100, 101, 125, 125, 130, 134, 144, 216, 216, 227, 265, 315, 315], "highest_longitudinal_frequency_at_gamma_cm-1": 324, "frequencies_at_zone_boundary_cm-1": {"q = (1/2, 1/2, 0)": [34, 39, 41, 41, 47, 52, 68, 73, 100, 117, 121, 124, 125, 137, 145, 216, 225, 232, 265, 317, 327], "q = (1/2, 0, 1/2)": [36, 42, 48, 51, 57, 66, 71, 78, 94, 102, 114, 120, 130, 138, 142, 220, 221, 228, 260, 320, 323], "q = (0, 0, 1)": [39, 39, 51, 52, 52, 62, 62, 71, 80, 107, 124, 124, 124, 136, 144, 219, 219, 237, 272, 325, 325]}, "dispersion_cm-1": {"(ζ, 0, 0)": {"ζ = 0": [0, 0, 0, 45, 46, 63, 79, 79, 101, 101, 125, 126, 130, 134, 144, 216, 220, 227, 265, 315, 324], "ζ = 1/4*": [25, 27, 37, 45, 51, 62, 75, 77, 99, 101, 120, 121, 134, 136, 142, 218, 221, 226, 262, 316, 324], "ζ = 1/2*": [39, 44, 45, 50, 59, 64, 71, 76, 94, 102, 117, 119, 131, 137, 142, 220, 222, 227, 260, 320, 323], "ζ = 3/4*": [40, 43, 50, 51, 54, 64, 67, 73, 86, 107, 120, 122, 125, 137, 144, 220, 221, 233, 267, 323, 325], "ζ = 1": [39, 39, 51, 52, 52, 62, 62, 71, 80, 107, 124, 124, 124, 136, 144, 219, 219, 237, 272, 325, 325]}, "(ζ, ζ, 0)": {"ζ = 0": [0, 0, 0, 45, 46, 63, 79, 79, 101, 101, 125, 126, 130, 134, 144, 216, 220, 227, 265, 315, 324], "ζ = 1/8*": [15, 20, 30, 46, 48, 62, 76, 78, 99, 102, 121, 124, 132, 136, 143, 217, 221, 226, 264, 316, 324], "ζ = 1/4*": [28, 37, 44, 47, 53, 59, 69, 75, 96, 105, 119, 123, 134, 137, 142, 217, 223, 227, 262, 318, 323], "ζ = 3/8*": [36, 41, 42, 43, 51, 55, 64, 74, 98, 111, 120, 121, 132, 137, 144, 217, 224, 230, 263, 318, 325], "ζ = 1/2": [34, 39, 41, 41, 47, 52, 68, 73, 100, 117, 121, 124, 125, 137, 145, 216, 225, 232, 265, 317, 327]}, "(0, 0, ζ)": {"ζ = 0": [0, 0, 0, 45, 45, 64, 79, 79, 101, 101, 125, 125, 130, 137, 144, 216, 216, 236, 273, 315, 315], "ζ = 1/4*": [14, 14, 23, 46, 46, 63, 77, 77, 95, 105, 125, 125, 130, 135, 145, 216, 216, 236, 273, 316, 316], "ζ = 1/2*": [26, 26, 43, 48, 48, 61, 71, 71, 88, 107, 125, 125, 130, 133, 145, 217, 217, 236, 273, 320, 320], "ζ = 3/4*": [36, 36, 50, 50, 51, 65, 65, 65, 83, 108, 124, 124, 125, 135, 145, 218, 218, 237, 272, 324, 324], "ζ = 1": [39, 39, 51, 52, 52, 62, 62, 71, 80, 107, 124, 124, 124, 136, 144, 219, 219, 237, 272, 325, 325]}}, "density_of_states": {"bin_width_cm-1": 20, "percent_of_modes": [0, 8, 18, 13, 4, 9, 15, 5, 0, 0, 5, 9, 0, 5, 0, 3, 7]}, "mean_frequency_cm-1": 136, "mean_frequency_by_element_cm-1": {"Ag": 81, "Al": 274, "Ge": 180, "Te": 104}, "debye_temperature_of_the_mean_frequency_K": 260, "widest_gap_cm-1": 71, "branch_groups": [{"branches": 15, "range_cm-1": [0, 145], "kinetic_energy_percent": {"Te": 72, "Ag": 20}}, {"branches": 3, "range_cm-1": [216, 237], "kinetic_energy_percent": {"Ge": 69, "Te": 29}}, {"branches": 1, "range_cm-1": [260, 273], "kinetic_energy_percent": {"Al": 83, "Te": 12}}, {"branches": 2, "range_cm-1": [315, 327], "kinetic_energy_percent": {"Al": 88, "Te": 11}}], "zero_point_energy_meV_per_atom": 25.2, "vibrational_free_energy_meV_per_atom": {"50 K": 24, "100 K": 17, "200 K": -10, "298 K": -49, "600 K": -209, "1000 K": -482}, "vibrational_entropy_J_per_K_mol_atoms": {"50 K": 8.2, "100 K": 18.4, "200 K": 32.6, "298 K": 41.9, "600 K": 58.9, "1000 K": 71.5}, "isochoric_heat_capacity_J_per_K_mol_atoms": {"50 K": 11.4, "100 K": 18.0, "200 K": 22.5, "298 K": 23.8, "600 K": 24.6, "1000 K": 24.8}, "isochoric_specific_heat_at_298_K_J_per_g_K": 0.232, "mean_on_site_force_constant_N_per_m": {"Ag": 52, "Al": 129, "Ge": 163, "Te": 108}, "rms_displacement_along_one_axis_at_298_K_Å": {"Ag": 0.15, "Al": 0.124, "Ge": 0.112, "Te": 0.12}, "rms_displacement_along_one_axis_at_0_K_Å": {"Ag": 0.05, "Al": 0.056, "Ge": 0.044, "Te": 0.042}, "rms_displacement_by_axis_at_298_K_Å": {"Ag": {"c": 0.151, "perpendicular to c": 0.15}, "Al": {"c": 0.116, "perpendicular to c": 0.128}, "Ge": {"c": 0.11, "perpendicular to c": 0.113}, "Te": {"c": 0.119, "perpendicular to c": 0.121}}}, "structure": {"cell": {"a": 6.124, "c": 11.541}, "sites": [["Ag", "2a", 0, 0, 0], ["Al", "2c", 0, 0.5, 0.25], ["Ge", "2b", 0, 0, 0.5], ["Te", "8g", 0.2221, 0.2534, 0.6381]], "relaxed_in": "r²SCAN+rVV10", "starting_structure": "a calculated one, made by putting other elements into a structure from the Materials Project or the Crystallography Open Database and relaxing it with the learned potential PET-OMat"}, "ground_state": {"method": "r²SCAN+rVV10", "program": "dft", "energy_above_hull_meV_per_atom": 0, "magnetic_order": "none"}, "notes_on_the_results": {"notes": ["The zone's boundary is listed only where a wave doubles the cell. The softest mode there has 50% of its kinetic energy on Te and 41% on Ag, and moves the atoms mostly perpendicular to c. Ag moves furthest."]}, "run_times": {"this_property": ["r²SCAN+rVV10 single point (7 atoms, 256 k-points): 22 s on 4 vCPUs (AMD EPYC).", "r²SCAN+rVV10 single point, 50 runs: from 10 s (7 atoms, 256 k-points) to 33 s (14 atoms, 128 k-points) on 16 vCPUs (AMD EPYC), summing to 20 min.", "r²SCAN DFPT permittivity and Born charges with their ground state (7 atoms, 5×5×5 k-mesh, further k-points of its own for the field's response): 94 s on 4 vCPUs (AMD EPYC 9R45).", "phonopy, phonon spectrum and thermal properties from given force constants (7 atoms): 3 s on 4 vCPUs (AMD EPYC).", "phonopy, phonon density of states from given force constants (7 atoms): 2 s on 4 vCPUs (AMD EPYC).", "phonopy, phonon dispersion from given force constants (7 atoms): 2 s on 4 vCPUs (AMD EPYC).", "Together these used 5.4 vCPU-hours."]}}